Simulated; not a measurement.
{"formula": "La2AgGaTe5", "space_group": "Cmc2_1", "property": "electric field gradients and quadrupole couplings", "method": {"name": "r²SCAN+rVV10", "program": "dft", "known_error": "In our tests on 74 crystals, 83 quadrupole couplings of various elements lay typically 10% from the measured ones, and within 25% four times in five, though small ones can be far off."}, "notes": ["The gradients are for atoms at rest. Vzz is the tensor's principal value of largest size. A coupling is the size of eQVzz/h, for the isotope's tabulated quadrupole moment Q (Stone, IAEA, INDC(NDS)-0833, 2021). A site's number counts its element's sites in the structure's order.", "Spin–orbit coupling is left out, which can move the gradients at and beside Te. In our tests it moved some heavy elements' by next to nothing, and Bi's in Bi₂Se₃ by over half.", "The remaining notes are on the crystal's structure and ground state.", "r²SCAN+rVV10 puts Cu's and Ag's filled d levels too high, so such a compound's gap is typically 0.6 to 1.1 eV too narrow, and can close."], "structure": {"cell": {"a": 4.332, "b": 19.731, "c": 12.774}, "sites": [["Ag", "4a", 0, 0.2228, 0], ["La", "4a", 0, 0.1185, 0.3383], ["La", "4a", 0, 0.1283, 0.7224], ["Ga", "4a", 0, 0.4282, 0.5674], ["Te", "4a", 0, 0.0415, 0.9557], ["Te", "4a", 0, 0.2879, 0.3511], ["Te", "4a", 0, 0.3132, 0.6675], ["Te", "4a", 0, 0.3638, 0.0272], ["Te", "4a", 0, 0.4982, 0.7433]], "relaxed_in": "r²SCAN+rVV10", "starting_structure": "a calculated one from the Alexandria database"}, "values": {"sites": {"Ag": {"Vzz_1e21_V_per_m2": 2.47, "asymmetry": 0.32}, "La1": {"Vzz_1e21_V_per_m2": 3.63, "asymmetry": 0.01, "isotope": "139La", "quadrupole_coupling_size_MHz": 18.1, "highest_NQR_line_MHz": 3.87}, "La2": {"Vzz_1e21_V_per_m2": 7.43, "asymmetry": 0.6, "isotope": "139La", "quadrupole_coupling_size_MHz": 37.0, "highest_NQR_line_MHz": 7.64}, "Ga": {"Vzz_1e21_V_per_m2": -2.18, "asymmetry": 0.66, "Vzz_axis": "at 15° to its shortest bond (to Te)", "isotope": "69Ga", "quadrupole_coupling_size_MHz": 9.0, "highest_NQR_line_MHz": 4.81}, "Te1": {"Vzz_1e21_V_per_m2": -35.5, "asymmetry": 0.68}, "Te2": {"Vzz_1e21_V_per_m2": -6.21, "asymmetry": 0.55}, "Te3": {"Vzz_1e21_V_per_m2": 28.5, "asymmetry": 0.01}, "Te4": {"Vzz_1e21_V_per_m2": -2.88, "asymmetry": 0.22}, "Te5": {"Vzz_1e21_V_per_m2": 19.8, "asymmetry": 0.05}}}, "ground_state": {"method": "r²SCAN+rVV10", "program": "dft", "energy_above_hull_meV_per_atom": 45, "magnetic_order": "none"}, "notes_on_the_results": {"notes": ["By Löwdin's projections, Ga's p orbital along the axis of Vzz holds 0.65 electrons, and the two across it 0.65 each on average. These counts move charge from anions to cations, so they compare only between sites with like neighbours, and to about 0.03 electron. In our tests an imbalance of under 0.2 electron followed the gradient poorly."]}, "run_times": {"this_property": ["r²SCAN+rVV10 single point with electric field gradients (18 atoms, 80 k-points): 36 s on 16 vCPUs (Intel Xeon).", "r²SCAN+rVV10 single point (18 atoms, 80 k-points): 41 s on 16 vCPUs (AMD EPYC).", "Together these used 21 vCPU-minutes."]}}